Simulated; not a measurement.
{"formula": "SrPt2Si", "space_group": "P6_222", "property": "orbital make-up of the electronic states", "method": {"name": "r²SCAN, with Löwdin's projections of the states", "program": "our DFT code", "known_error": "In our tests on 61 crystals, our DFT code and VASP agreed within 0.05 eV on a centre and 1 point on a share nine times in ten, but another choice of orbitals often changes a share by 10 to 60% of itself, and typically moves a centre by 0.1 eV, or by 0.3 for an early metal's d and 0.7 for a metal's p."}, "notes": ["Our DFT code projects the states on free atoms' orbitals, made orthogonal by Löwdin's method, and our own script averages over energy, so counts and shares are approximate.", "A shell's centre is the mean energy of the middle 80% of its filled states, over all its element's atoms, and its marks are the means around their 10% and 90% points. Its count includes its share of the bonds, so a formally empty shell has one too.", "Energies are from the Fermi level, and states are counted down to −12 eV, or −17 for Si 3p. A shell may have gaps between its marks, so its centre is a mean and needn't be a level. Weight in a distant band can pull a mark far out, and the centre too.", "Densities of states are of both spins, and are converged to about 5%, except beside narrow peaks and in dips. Those at the Fermi level are averaged over about 0.1 eV, so beside a steep edge they take in its tail.", "The rest of the states lies in shells that aren't named, such as most elements' outer s, or in no orbital, as between the atoms. Most metals' empty p shells aren't projected on, so their neighbours' counts and shares take in part of that weight.", "The empty d shell of Sr is projected on for the shares, and not for the counts.", "The d shell of Sr is wide enough to take in part of the neighbours' states, so its weight at the Fermi level can be too high.", "These states are calculated without spin–orbit coupling, which would split Pt 5d."], "structure": {"cell": {"a": 6.158, "c": 7.405}, "sites": [["Sr", "3c", 0.5, 0, 0], ["Pt", "6i", 0.1308, 0.2616, 0], ["Si", "3d", 0.5, 0, 0.5]], "relaxed_in": "r²SCAN", "starting_structure": "a calculated one, made by putting other elements into a structure from the Materials Project or the Crystallography Open Database and relaxing it with the learned potential PET-OMat"}, "values": {"filled_shells": {"Pt 5d": {"electrons_per_atom": 9.1, "centre_eV": -3.64, "lower_mark_eV": -5.6, "upper_mark_eV": -2.1}, "Si 3p": {"electrons_per_atom": 3.0, "centre_eV": -3.95, "lower_mark_eV": -6.4, "upper_mark_eV": -0.7}}, "states_at_the_fermi_level_per_eV_per_atom": 0.35, "mean_states_per_eV_per_atom_in_ranges_from_the_fermi_level": {"−1.5 to 0 eV": 0.35, "−0.3 to 0 eV": 0.43, "0 to 0.3 eV": 0.34, "0 to 1.5 eV": 0.35}, "shares_at_the_fermi_level_percent": {"Pt 5d": 29, "Si 3p": 28, "Sr 4d": 16, "the rest": 27}, "states_at_the_fermi_level_per_eV_per_atom_of_its_element": {"Sr 4d": 0.23, "Pt 5d": 0.2, "Si 3p": 0.39}}, "ground_state": {"method": "r²SCAN", "program": "our DFT code", "energy_above_hull_meV_per_atom": 0, "magnetic_order": "none"}, "notes_on_the_results": {"notes": ["Within 1.5 eV of the Fermi level the density of states, per eV and atom and averaged over about 0.1 eV, is highest (0.44) at −0.15 eV. Within 1.5 eV of the Fermi level it is lowest (0.23) at the lower end of that range."]}, "run_times": {"this_property": ["Our DFT code, r²SCAN single point with density of states, 2 runs (12 atoms, 245 k-points, 1,521-point k-mesh for the density of states): 30 to 33 s each on 16 vCPUs (AMD EPYC).", "Of these, the runs added for the analysis of the shells (methods run: r²SCAN) used 8.8 vCPU-minutes.", "Of these, the runs added for the analysis of the Fermi level (methods run: r²SCAN) used 8.0 vCPU-minutes.", "A calculation may also rest on runs that weren't added for it."]}}